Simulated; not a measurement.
{"formula": "ZnTe", "space_group": "F-43m", "property": "Pockels effect", "method": {"name": "r²SCAN perturbation theory for χ⁽²⁾, the Raman tensors and the Born charges, and r²SCAN+rVV10 finite displacements for the vibrations at Γ, in a clamped cell at 0 K and at low optical frequency", "program": "The DFT code, with our own scripts for combining those by Veithen, Gonze and Ghosez's formula", "known_error": "In our tests on ten bulk crystals with gaps over 1.5 eV in r²SCAN, a main entry was typically 16% from the measured one and 0.6 to 1.3 times it, but three or four times off against films of AlN and GaN, and other entries were rougher."}, "notes": ["r is in Voigt's notation, with x, y and z along a, b and c. Symmetry gives the entries that aren't listed, and all change sign in the inverted crystal.", "Each largest value is over all polarisations of the light and directions of the field. The field's sense, which isn't given, is the one that makes r positive, and its parts' signs follow that.", "A field E changes the refractive index n by −n³rE/2.", "A direction in square brackets is a lattice vector's.", "The values leave out spin–orbit coupling.", "The remaining notes are on the crystal's structure and ground state.", "The gap in r²SCAN+rVV10 is typically 20 to 30% too narrow, by our tests.", "With spin–orbit coupling a gap in r²SCAN+rVV10 is usually too narrow, so it needn't be nearer the real one than the gap without."], "structure": {"cell": {"a": 6.082}, "sites": [["Zn", "4a", 0, 0, 0], ["Te", "4c", 0.25, 0.25, 0.25]], "relaxed_in": "r²SCAN+rVV10", "starting_structure": "a calculated one from the Materials Project"}, "values": {"largest_r_pm_per_V": 4.15, "largest_n3r_pm_per_V": 90.9, "largest_n3r_over_the_permittivity_along_the_field_pm_per_V": 8.82, "of_the_largest_r": {"light_polarised": "along [111]", "field": "along [111]", "electrons_part_pm_per_V": 4.01, "ions_part_pm_per_V": 0.14, "clamped_permittivity_along_the_field": 10.3, "vibrations_that_give_most": [{"frequency_cm-1": 181, "part_pm_per_V": 0.14, "kinetic_energy": "66% on Zn and 34% on Te"}]}, "r_pm_per_V": {"r41": -3.59}, "electrons_parts_pm_per_V": {"r41": -3.48}, "ions_parts_pm_per_V": {"r41": -0.12}, "refractive_index": 2.798}, "measured": ["Measured: refractive index 3.06 (cubic, point group -43m, single crystal, at 589 nm).", "Measured: refractive index 2.7 (n_infinity, electronic long-wavelength limit).", "Measured: refractive index 2.91 (cubic (-43m), at 700 nm)."], "ground_state": {"method": "r²SCAN+rVV10", "program": "dft", "energy_above_hull_meV_per_atom": 0, "magnetic_order": "none"}, "notes_on_the_results": {"notes": ["The electrons' response keeps r²SCAN's own gap, which is about 1.9 eV on its k-mesh, though a mesh can miss the band edges. The cell is clamped, as above its acoustic resonances, so the part that a piezoelectric strain adds is left out.", "The product n³r is largest for about the same light and field as r.", "The ratio of n³r to the clamped permittivity along the field is largest for about the same light and field as r.", "The remaining notes are on the crystal's structure and ground state.", "The crystal's relaxation began in space group P3_1 with 6 atoms in the primitive cell, and ended within 0.03 Å of the higher symmetry of space group F-43m."]}, "run_times": {"this_property": ["r²SCAN DFPT Raman tensors and χ⁽²⁾ with their ground state (2 atoms, 6×6×6 k-mesh, 8×8×8 k-mesh for the field's response in a reduced basis): 1.9 min on 16 vCPUs (AMD EPYC).", "r²SCAN+rVV10 finite-difference Γ-point phonons with their ground state (2 atoms, 7×7×7 k-mesh): 87 s on 4 vCPUs (AMD EPYC).", "r²SCAN DFPT permittivity and Born charges with their ground state (2 atoms, 7×7×7 k-mesh, 8×8×8 k-mesh for the field's response in a reduced basis): 71 s on 4 vCPUs (AMD EPYC).", "Together these used 41 vCPU-minutes."]}}